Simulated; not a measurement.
{"formula": "Cs3NaU2Se6", "space_group": "C2/m", "property": "relaxed structure and formation energy", "method": {"name": "r²SCAN+rVV10", "program": "dft", "known_error": "On compounds of Pa to Cm in our tests, with or without rVV10, it missed over 50 measured formation enthalpies by 0.07 to 0.08 eV per atom and 147 volumes by 2.2% on average. Its competing phases and elements may have used any of our builds. Put on one zero, their energies agreed within 0.13 meV per atom in nine of ten, but about one magnetic run in fifty ended in another state."}, "notes": ["A learned potential took the relaxation's first steps, and DFT finished it. No distortion of lower symmetry was looked for, except any that an order of spins or orbitals brings, so the crystal may be unstable against one.", "The values with spin–orbit coupling rest on a further run, with no atom moved and the spins started along c. All the others leave it out. With Pa to Cm we haven't tested the coupling's effect on the formation energy against measurement, and it can differ much between functionals and between programs.", "The hull is built from a list of measured and predicted phases of these elements, in the same method. Most of those were relaxed by a learned potential and then loosely by DFT, which in a few left the potential's cell as it was.", "In our tests the cohesive energies of Th to Cm missed by up to 1 eV per atom.", "A label such as Cs1 counts that element's sites, in the structure's order.", "The formation energy is relative to bcc Cs, bcc Na, α-U and trigonal Se.", "Our list of phases has no other structure of this formula, so none was compared.", "A partly filled 5f shell has several states in r²SCAN, and a calculation can end in one that is up to 0.1 eV per atom above the lowest, with another gap and another ranking of the magnetic orders.", "The moments on uranium are the spins alone, without the orbital moment, which opposes the spin and is usually as large or larger. The real moments on uranium, and their order, may be quite different, or they may vanish.", "Uranium has no stable isotope, so this crystal is radioactive.", "Its two gaps alone don't show whether spin–orbit coupling has inverted the bands.", "r²SCAN+rVV10 can give a metal moments that are too large, or that the real one lacks, and can choose the wrong order."], "caution": "Some of these results are doubtful; see the notes after them.", "values": {"formation_energy_eV_per_atom": -1.587, "energy_above_hull_meV_per_atom": 0, "cohesive_energy_eV_per_atom": 4.23, "band_gap_eV": 0.0, "states_at_fermi_level_per_eV_per_atom": 0.18, "unenhanced_sommerfeld_coefficient_mJ_per_K2_per_mol_of_atoms": 0.42, "density_g_per_cm3": 5.76, "volume_Å3_per_atom": 32.96, "magnetic_order": "ferromagnetic", "kind_of_order_is_decided_in_this_method": false, "net_moment_μB_per_formula_unit": 4.0, "formation_energy_with_spin_orbit_eV_per_atom": -1.603, "band_gap_with_spin_orbit_eV": 0.11, "dimensions_of_bonding": 3, "is_polar": false, "nearest_neighbours_Å": {"U–Se": 2.85, "Na–Se": 3.04, "Cs–Se": 3.48}, "neighbours": {"Cs1": "6 Se (2 at 3.48 and 4 at 3.64 Å)", "Cs2": "6 Se (2 at 3.52, 2 at 3.59 and 2 at 3.63 Å)", "Na": "6 Se (2 at 3.04 and 4 at 3.10 Å) [NaSe₆ octahedron, angles 83 to 97°]", "U": "6 Se (4 at 2.85 and 2 at 2.86 Å) [USe₆ octahedron, angles 82 to 94°]", "Se1": "2 U at 2.85 Å, 1 Na at 3.04 Å and 3 Cs (1 at 3.48 and 2 at 3.59 Å)", "Se2": "2 U at 2.85 and 2.86 Å, 1 Na at 3.10 Å and 3 Cs (1 at 3.52, 1 at 3.63 and 1 at 3.64 Å)"}, "shortest_distances_of_other_pairs_Å": {"Cs–Cs": 3.99}, "lowest_mixture_of_other_formulas": [{"formula": "Cs4NaU3Se8", "space_group": "R-3m", "share_of_atoms": 0.571, "formation_energy_eV_per_atom": -1.597, "structure_is_from": "Alexandria"}, {"formula": "Cs3USe4", "space_group": "P2/c", "share_of_atoms": 0.286, "formation_energy_eV_per_atom": -1.49, "structure_is_by_analogy": true}, {"formula": "Na2USe3", "space_group": "C2/m", "share_of_atoms": 0.143, "formation_energy_eV_per_atom": -1.519, "structure_is_by_analogy": true}], "energy_above_that_mixture_meV_per_atom": -32}, "structure": {"cell": {"a": 7.426, "b": 12.859, "c": 8.635, "beta": 106.41}, "sites": [["Cs", "2a", 0, 0, 0], ["Cs", "4g", 0, 0.3447, 0], ["Na", "2d", 0, 0.5, 0.5], ["U", "4h", 0, 0.1674, 0.5], ["Se", "4i", 0.2054, 0, 0.6837], ["Se", "8j", 0.2427, 0.3204, 0.6905]], "relaxed_in": "r²SCAN+rVV10", "before_relaxation": {"source": "a calculated one from the Alexandria database", "space_group": "C2/m", "cell": {"a": 7.537, "b": 13.054, "c": 8.69, "beta": 106.64}, "sites": [["Cs", "2a", 0, 0, 0], ["Cs", "4g", 0, 0.3434, 0], ["Na", "2d", 0, 0.5, 0.5], ["U", "4h", 0, 0.1674, 0.5], ["Se", "4i", 0.2019, 0, 0.682], ["Se", "8j", 0.2432, 0.3191, 0.6876]]}}, "notes_on_the_results": {"notes": ["The states at the Fermi level are averaged over about 0.1 eV. Its bands overlap so little that this average may be what gives it most of them, so they and the Sommerfeld coefficient are only rough.", "Through its 6 Se, Na shares edges with 6 U. Through its 6 Se, U shares edges with 3 Na and 3 U. That count leaves out Cs.", "The relaxed crystal is itself among the listed phases, one from Alexandria.", "The magnetic order is undecided, since the states that were compared may fill their orbitals differently.", "Any gap is under 0.05 eV, as the valence and conduction bands touch or nearly do. r²SCAN puts the filled 5f levels of uranium too high and the empty ones too low, which can close a gap, and then makes its magnetic order unreliable.", "Its bands, in r²SCAN+rVV10, touch or overlap only slightly, and that functional can close a real gap."]}, "run_times": {"relaxation_and_ground_state": ["The learned potential PET-OMat, first guess at the structure, which DFT may not use (12 atoms): 9 s on 4 vCPUs (AMD EPYC).", "r²SCAN+rVV10 single point, 7 runs (12 atoms): from 19 s (30 k-points, light settings) to 1.8 min (36 k-points, spin-polarised, light settings) on 4 vCPUs (Intel Xeon), summing to 7.1 min.", "r²SCAN+rVV10 single point, 13 runs (spin-polarised): from 8 s (24 atoms, 15 k-points, light settings) to 40 s (24 atoms, 21 k-points, light settings) on 16 vCPUs, summing to 4.3 min.", "r²SCAN+rVV10 relaxation, 4 runs (spin-polarised): from 72 s (12 atoms, 100 k-points, 2 steps) to 4.3 min (24 atoms, 24 k-points, 5 steps) on 16 vCPUs, summing to 9.4 min.", "r²SCAN+rVV10 relaxation (24 atoms, 24 k-points, spin-polarised, 5 steps): 5.0 min on 32 vCPUs (AMD EPYC).", "r²SCAN+rVV10 single point, 3 runs (spin-polarised): from 24 s (12 atoms, 42 k-points, light settings) to 6.0 min (24 atoms, 48 k-points) on 16 vCPUs, summing to 11 min.", "r²SCAN+rVV10 single point with band energies, 2 runs (12 atoms, 100 k-points, bands at 199 k-points, spin-polarised): 39 to 89 s each on 16 vCPUs.", "r²SCAN+rVV10 single point with band energies, 5 runs (12 atoms, 100 k-points, spin-polarised): from 36 s (bands at 10 k-points) to 2.3 min (bands at 199 k-points) on 16 vCPUs, summing to 5.0 min.", "r²SCAN+rVV10 single point with density of states (12 atoms, 48 k-points, 384-point k-mesh for the density of states, spin-polarised): 34 s on 16 vCPUs (Intel Xeon).", "r²SCAN+rVV10+SOC single point with density of states (12 atoms, 48 k-points, 384-point k-mesh for the density of states): 4.8 min on 16 vCPUs (AMD EPYC).", "r²SCAN+rVV10+SOC single point with band energies, 2 runs (12 atoms, 48 k-points): 35 s (with a search for the band edges over many further k-points) and 40 s (bands at 14 k-points) on 16 vCPUs (AMD EPYC).", "Together these used 13 vCPU-hours."]}}